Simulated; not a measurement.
{"formula": "SrMn2F6", "space_group": "C2/m", "property": "band gap", "method": {"name": "HSE06, without phonons or spin–orbit coupling", "program": "dft"}, "notes": ["Whether the gap is direct is judged in the zone of the magnetic cell, which is twice as large as the crystal's primitive cell and folds its bands.", "Excitations within a partly filled d shell can absorb light far below this gap.", "The remaining notes are on the crystal's structure and ground state.", "r²SCAN+U can choose the wrong magnetic order, or give one to a crystal that really has none."], "values": {"band_gap_eV": 4.83, "gap_type": "indirect", "least_direct_gap_eV": 4.97, "sizes_of_the_largest_moments_within_atomic_spheres_μB": {"Mn": 4.2}}, "structure": {"cell": {"a": 10.799, "b": 4.085, "c": 7.48, "beta": 120.36}, "sites": [["Sr", "2a", 0, 0, 0], ["Mn", "4i", 0.1753, 0, 0.6046], ["F", "4i", 0.0174, 0, 0.6877], ["F", "4i", 0.2692, 0, 0.3973], ["F", "4i", 0.351, 0, 0.8973]], "relaxed_in": "r²SCAN+U (U = 1.7 eV on Mn)", "starting_structure": "a calculated one from the Alexandria database"}, "ground_state": {"method": "r²SCAN+U", "program": "dft", "energy_above_hull_meV_per_atom": 39, "band_gap_eV": 3.69, "magnetic_order": "antiferromagnetic"}, "notes_on_the_results": {"on_the_method": {"known_error": "We have no test on such salts of divalent manganese, and in our tests on ten ionic halides without moments, to which it gave 4 to 6 eV, HSE06 was 1.1 to 2.6 eV narrower than the measured band gap."}}, "run_times": {"this_property": ["HSE06 single point with band energies (18 atoms, 24 k-points, bands at 4 k-points, spin-polarised): 63 s on 16 vCPUs (Intel Xeon)."]}}